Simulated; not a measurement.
{"formula": "PbTeF6", "space_group": "P2_1/c", "property": "relaxed structure and formation energy", "method": {"name": "r²SCAN", "program": "dft", "known_error": "On oxides and halides in our tests, it missed measured formation enthalpies by 0.07 eV per atom and volumes by 1% on average. Its competing phases and elements may have used any of our builds. Put on one zero, their energies agreed within 0.13 meV per atom in nine of ten, but about one magnetic run in fifty ended in another state."}, "notes": ["A learned potential took the relaxation's first steps, and DFT finished it. No distortion of lower symmetry was looked for, except any that an order of spins or orbitals brings, so the crystal may be unstable against one.", "The values with spin–orbit coupling rest on a further run, with no atom moved. All the others leave it out. In our tests on four compounds of Pb, formation energies lay 0.12 eV per atom below measured enthalpies on average without the coupling, and 0.03 below with it.", "The hull is built from a list of measured and predicted phases of these elements, in the same method. Most of those were relaxed by a learned potential and then loosely by DFT, which in a few left the potential's cell as it was.", "Without spin–orbit coupling, which lowers free atoms of Tl, Pb, Bi and Po, the cohesive energy is too high.", "A label such as F1 counts that element's sites, in the structure's order.", "The formation energy is relative to fcc Pb, trigonal Te and F₂ molecules.", "Our list of phases has no other structure of this formula, so none was compared.", "Without spin–orbit coupling, the gap in r²SCAN of a halide of Tl or Pb is typically about 10% too narrow.", "With spin–orbit coupling a gap in r²SCAN is usually too narrow, so it needn't be nearer the real one than the gap without."], "caution": "Some of these results are doubtful; see the notes after them.", "structure": {"cell": {"a": 4.616, "b": 12.815, "c": 8.469, "beta": 101.8}, "sites": [["Pb", "4e", 0.145, 0.0047, 0.3034], ["Te", "4e", 0.4387, 0.7247, 0.5327], ["F", "4e", 0.1803, 0.6034, 0.4621], ["F", "4e", 0.2002, 0.1821, 0.4401], ["F", "4e", 0.244, 0.6888, 0.8367], ["F", "4e", 0.2795, 0.5323, 0.0833], ["F", "4e", 0.3045, 0.1201, 0.8397], ["F", "4e", 0.3822, 0.1726, 0.1333]], "relaxed_in": "r²SCAN", "before_relaxation": {"source": "a calculated one from the Materials Project", "space_group": "P2_1/c", "cell": {"a": 4.584, "b": 12.777, "c": 8.39, "beta": 101.45}, "sites": [["Pb", "4e", 0.1476, 0.0051, 0.3009], ["Te", "4e", 0.4381, 0.7253, 0.5335], ["F", "4e", 0.178, 0.6032, 0.4643], ["F", "4e", 0.1973, 0.1826, 0.4421], ["F", "4e", 0.2429, 0.6894, 0.8347], ["F", "4e", 0.2827, 0.5336, 0.0844], ["F", "4e", 0.3053, 0.1196, 0.8396], ["F", "4e", 0.3834, 0.1719, 0.1351]]}}, "values": {"formation_energy_eV_per_atom": -2.392, "energy_above_hull_meV_per_atom": 0, "cohesive_energy_eV_per_atom": 3.69, "band_gap_eV": 5.23, "gap_is_direct": false, "least_direct_gap_eV": 5.25, "density_g_per_cm3": 6.08, "volume_Å3_per_atom": 15.33, "magnetic_order": "none", "formation_energy_with_spin_orbit_eV_per_atom": -2.334, "band_gap_with_spin_orbit_eV": 4.73, "least_direct_gap_with_spin_orbit_eV": 4.73, "dimensions_of_bonding": 3, "is_polar": false, "nearest_neighbours_Å": {"Te–F": 1.89, "Pb–F": 2.37}, "neighbours": {"Pb": "8 F at 2.37 to 2.92 Å [1 more F at 3.24 Å]", "Te": "5 F at 1.89 to 2.04 Å", "F1, F2, F3 and F5": "1 Te at 1.96 to 2.04 Å and 1 Pb at 2.53 to 2.74 Å (Te–F–Pb 126 to 167°)", "F4": "3 Pb (1 at 2.37, 1 at 2.38 and 1 at 2.66 Å)", "F6": "1 Te at 1.89 Å and 1 Pb at 2.92 Å (Te–F–Pb 153°)"}, "shortest_distances_of_other_pairs_Å": {"Pb–Pb": 3.84}, "lowest_mixture_of_other_formulas": [{"formula": "TeF4", "space_group": "P2_12_12_1", "share_of_atoms": 0.625, "formation_energy_eV_per_atom": -2.231, "structure_is_from": "the Materials Project"}, {"formula": "PbF2", "space_group": "Fm-3m", "share_of_atoms": 0.375, "formation_energy_eV_per_atom": -2.557, "structure_is_from": "the Materials Project"}], "energy_above_that_mixture_meV_per_atom": -38}, "measured": ["Measured on PbTeF6 (phase not stated): density 6.04 g/cm³ (powder, monoclinic, calculated from lattice parameters)."], "notes_on_the_results": {"notes": ["Through its 8 F, Pb shares edges with 2 Pb, and corners with 2 Pb and 5 Te. Through its 5 F, Te shares corners with 5 Pb.", "The relaxed crystal is itself among the listed phases, one from the Materials Project, and the Materials Project or the COD lists a sample in its space group.", "No moments survive from a start with parallel spins.", "The band gap is indirect, from the zone-boundary point k = (0.5, 0, 0) to a point near k = (0.45, 0.24, −0.25). At their nearest, the two edges' k-points lie 0.24 Å⁻¹ apart. The least direct gap lies at a point near k = (0.46, 0, −0.07). Here k is in the reciprocal axes of the conventional cell.", "Its band edges weren't searched for again with spin–orbit coupling, so its gap with that may be too wide."]}, "run_times": {"relaxation_and_ground_state": ["The learned potential PET-MAD, first guess at the structure, which DFT may not use (32 atoms): 23 s on 4 vCPUs (AMD EPYC).", "r²SCAN single point (32 atoms, 20 k-points, spin-polarised): 14 s on 16 vCPUs (AMD EPYC).", "r²SCAN single point (32 atoms, 20 k-points): 20 s on 4 vCPUs (AMD EPYC).", "r²SCAN relaxation, 2 runs (32 atoms): 17 s (84 k-points, 2 steps) and 26 s (20 k-points, 11 steps) on 16 vCPUs (AMD EPYC).", "r²SCAN single point with band energies, 3 runs (32 atoms, 20 k-points): from 18 s (bands at 40 k-points) to 28 s (bands at 68 k-points) on 16 vCPUs (AMD EPYC), summing to 67 s.", "r²SCAN+SOC single point with band energies (32 atoms, 20 k-points, bands at 15 k-points): 33 s on 16 vCPUs (AMD EPYC).", "Together these used 45 vCPU-minutes."]}}